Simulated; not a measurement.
{"formula": "Ta4FeSi", "space_group": "P4/mcc", "property": "Bader charges", "method": {"name": "r²SCAN, with Bader's analysis of the density", "program": "our DFT code", "known_error": "In our tests on over 100 crystals, our DFT code's and VASP's mean charges of an element differed by 0.01 e in the median, and by about 0.3 e at most, in perchlorates, where our DFT code's match a calculation with all the electrons."}, "notes": ["A Bader charge is not an oxidation state: in a salt it's usually smaller, and in an alloy it also counts how the atoms share the space.", "Our own script averages the atoms' charges, and gives any maximum of the density on a bond between two like atoms of a non-metal or metalloid to those atoms.", "Electrons between the atoms, as in an electride, count as an atom's unless the density has a maximum there.", "The values leave out spin–orbit coupling.", "The remaining notes are on the crystal's structure and ground state.", "r²SCAN puts the magnetic metals Cr, Fe and Co too low in energy beside many of their compounds, so one that has been made can seem unstable, most of all where that element is among its competing phases.", "r²SCAN can give a metal moments that are too large, or that the real one lacks, and can choose the wrong order."], "structure": {"cell": {"a": 6.223, "c": 4.95}, "sites": [["Ta", "8m", 0.154, 0.333, 0], ["Fe", "2a", 0, 0, 0.25], ["Si", "2c", 0.5, 0.5, 0.25]], "relaxed_in": "r²SCAN", "starting_structure": "a calculated one, made by putting other elements into a structure from the Materials Project or the Crystallography Open Database and relaxing it with the learned potential PET-OMat"}, "values": {"mean_charges_e": {"Ta": 0.65, "Fe": -1.26, "Si": -1.33}, "mean_basin_volumes_Å3": {"Ta": 16.2, "Fe": 14.3, "Si": 16.8}}, "ground_state": {"method": "r²SCAN", "program": "our DFT code", "energy_above_hull_meV_per_atom": 43, "magnetic_order": "antiferromagnetic"}, "run_times": {"this_property": ["Our DFT code, r²SCAN single point with Bader charges (24 atoms, 224 k-points, spin-polarised): 82 s on 16 vCPUs (AMD EPYC)."]}}